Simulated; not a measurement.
{"formula": "GdNiGe3", "space_group": "Cmmm", "property": "relaxed structure and formation energy", "method": {"name": "r²SCAN", "program": "dft", "known_error": "On alloys and other crystals with few anions or none in our tests, it missed measured formation enthalpies by 0.05 eV per atom and volumes by 1.5% on average. Its competing phases and elements may have used one too. Put on one zero, their energies agreed within 0.13 meV per atom in nine of ten, but about one magnetic run in fifty ended in another state."}, "notes": ["A learned potential took the relaxation's first steps, and DFT finished it. No distortion of lower symmetry was looked for, except any that an order of spins or orbitals brings, so the crystal may be unstable against one.", "The hull is built from a list of measured and predicted phases of these elements, in the same method. Most of those were relaxed by a learned potential and then loosely by DFT, which in a few left the potential's cell as it was.", "In our tests the cohesive energies of 22 transition metals missed by 0.4 eV per atom on average, and a compound carries its elements' errors in proportion.", "The states at the Fermi level are averaged over about 0.1 eV.", "A label such as Ge1 counts that element's sites, in the structure's order.", "The formation energy is relative to ferromagnetic hcp Gd, ferromagnetic fcc Ni and diamond Ge.", "r²SCAN can choose the wrong magnetic order in a metal."], "values": {"formation_energy_eV_per_atom": -0.596, "energy_above_hull_meV_per_atom": 0, "cohesive_energy_eV_per_atom": 4.66, "band_gap_eV": 0.0, "states_at_fermi_level_per_eV_per_atom": 0.24, "unenhanced_sommerfeld_coefficient_mJ_per_K2_per_mol_of_atoms": 0.56, "density_g_per_cm3": 7.97, "volume_Å3_per_atom": 18.07, "magnetic_order": "antiferromagnetic", "kind_of_order_is_decided_in_this_method": true, "net_moment_μB_per_formula_unit": 0.0, "dimensions_of_bonding": 3, "is_polar": false, "nearest_neighbours_Å": {"Ni–Ge": 2.3, "Gd–Ge": 3.07}, "neighbours": {"Gd": "10 Ge at 3.07 to 3.22 Å and 4 Ni at 3.16 Å", "Ni": "5 Ge (1 at 2.30, 2 at 2.33 and 2 at 2.34 Å) and 4 Gd at 3.16 Å", "Ge1": "2 Ni at 2.34 Å, 1 Ge at 2.46 Å and 2 Gd at 3.15 Å [4 more Ge at 2.90 Å]", "Ge2": "2 Ni at 2.33 Å, 1 Ge at 2.46 Å and 2 Gd at 3.16 Å [4 more Ge at 2.90 Å]", "Ge3": "1 Ni at 2.30 Å, 2 Ge at 2.51 Å and 6 Gd (4 at 3.07 and 2 at 3.22 Å)"}, "lowest_mixture_of_other_formulas": [{"formula": "GdNiGe2", "space_group": "Cmcm", "share_of_atoms": 0.8, "formation_energy_eV_per_atom": -0.737, "structure_is_by_analogy": true}, {"formula": "Ge", "share_of_atoms": 0.2}], "energy_above_that_mixture_meV_per_atom": -6}, "structure": {"cell": {"a": 4.088, "b": 21.544, "c": 4.104}, "sites": [["Gd", "4i", 0, 0.1685, 0], ["Ni", "4j", 0, 0.3904, 0.5], ["Ge", "4i", 0, 0.4429, 0], ["Ge", "4j", 0, 0.0572, 0.5], ["Ge", "4j", 0, 0.2838, 0.5]], "relaxed_in": "r²SCAN", "before_relaxation": {"source": "a calculated one from the Materials Project", "space_group": "Cmmm", "cell": {"a": 4.14, "b": 21.646, "c": 4.128}, "sites": [["Gd", "4i", 0, 0.1684, 0], ["Ni", "4j", 0, 0.3898, 0.5], ["Ge", "4i", 0, 0.4428, 0], ["Ge", "4j", 0, 0.0573, 0.5], ["Ge", "4j", 0, 0.2835, 0.5]]}}, "measured": ["The measured magnetic order of its Gd atoms is antiferromagnetic, in a collinear pattern, on a single crystal, at low temperature (quoted by Johnston, arXiv:2005.09636, 2020).", "The measured Néel temperature of its Gd atoms is about 26 K, by AC calorimetry, on a single crystal (Gati et al., arXiv:1901.05089, 2019).", "The measured effective moment of the f ion is 8 μB, from the paramagnetic susceptibility (quoted by Gati et al., arXiv:1901.05089, 2019).", "A real order can be non-collinear, or repeat over a longer distance than any of the few arrangements that are calculated."], "notes_on_the_results": {"notes": ["Learned potentials relaxed some other structures of this formula and put them higher, and DFT didn't calculate them. The nearest is in space group I4mm, and is estimated to lie about 80 meV per atom higher.", "The relaxed crystal is itself among the listed phases, one from the Materials Project, and the Materials Project or the COD lists a sample in its space group."]}, "run_times": {"relaxation_and_ground_state": ["r²SCAN single point, 3 runs (10 atoms, spin-polarised): from 17 s (60 k-points) to 45 s (240 k-points, light settings) on 4 vCPUs (AMD EPYC), summing to 85 s.", "r²SCAN single point, 12 runs (spin-polarised): from 17 s (20 atoms, 120 k-points, light settings) to 29 s (10 atoms, 560 k-points) on 16 vCPUs (AMD EPYC), summing to 4.5 min.", "r²SCAN relaxation (10 atoms, 243 k-points, spin-polarised, 6 steps): 20 s on 16 vCPUs (AMD EPYC).", "r²SCAN single point with band energies (10 atoms, 560 k-points, bands at 254 k-points, spin-polarised): 56 s on 16 vCPUs (AMD EPYC).", "Together these used 98 vCPU-minutes."]}}